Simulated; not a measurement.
{"formula": "Ti3MoN4", "space_group": "Pm-3m", "property": "vacancy", "of": {"defect": "Ti vacancy", "charge": 0}, "method": {"name": "r²SCAN supercell, relaxed in a fixed cell", "program": "dft", "known_error": "In 25 pure metals the vacancy's energy was 0.3 eV from the measured one on average and up to 1.1 eV off; no alloy or metallic compound was checked, and of magnetic compounds only two oxides, whose O vacancies were 0.3 and 0.9 eV too high."}, "values": {"formation_energy_with_its_atom_put_in_its_element_eV": null, "element_as": null, "change_of_net_moment_muB": null}, "structure": {"cell": {"a": 4.254}, "sites": [["Ti", "3c", 0, 0.5, 0.5], ["Mo", "1a", 0, 0, 0], ["N", "1b", 0.5, 0.5, 0.5], ["N", "3d", 0.5, 0, 0]], "relaxed_in": "r²SCAN", "starting_structure": "an ordered model of a disordered alloy, made by putting other elements into a structure from the Materials Project or the Crystallography Open Database and relaxing it with the learned potential PET-OMat"}, "ground_state": {"method": "r²SCAN", "program": "dft", "energy_above_hull_meV_per_atom": 95, "magnetic_order": "none"}, "notes_on_the_results": {"notes": ["Its energy isn't settled. The crystal itself has a lower form, into which the defect lets it relax. With the atom put back, the supercell of 72 atoms relaxes to 4 meV per atom under the crystal, or 0.25 eV in all. There Mo has moved furthest, by 0.18 Å, and to within 0.1 Å the space group is P-1. In a metal, so small a gain may come from the sampling of k-points. In a supercell of 72 atoms that repeats every 9.5 Å, the calculation gave 2.10 eV for the vacancy, against ω-Ti (space group P6/mmm, lower in r²SCAN than its usual form). The vacancy is set against the supercell relaxed without it, which lies 0.25 eV under the undistorted crystal. A lone vacancy's energy in this crystal may be very different, so nothing here counts as a value. A learned potential (PET-OMat) finds the crystal itself ready to distort, as DFT does, so DFT started from the undistorted crystal. Other minima weren't looked for, and one may be lower."]}, "run_times": {"this_property": ["The learned potential PET-OMat, relaxations of a supercell with a vacancy (71 atoms, 1 defect position): 27 s on 16 vCPUs (AMD EPYC).", "r²SCAN relaxation in a fixed cell, 2 runs (3×3×3 k-mesh): 53 s (72 atoms, 8 steps) and 2.0 min (71 atoms, 13 steps) on 16 vCPUs (AMD EPYC).", "r²SCAN single point, 5 runs: from 18 s (8 atoms, 1,944 k-points) to 3.3 min (71 atoms, 6×6×6 k-mesh) on 16 vCPUs (AMD EPYC), summing to 9.8 min.", "r²SCAN single point (8 atoms, 243 k-points): 14 s on 4 vCPUs (AMD EPYC).", "Together these used 3.5 vCPU-hours.", "Its runs, timed or not, include those on the perfect crystal, but not any shared ones behind its element's energy."]}}